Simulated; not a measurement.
{"formula": "LiLu2Se3", "space_group": "Immm", "property": "relaxed structure and formation energy", "method": {"name": "r²SCAN", "program": "dft", "known_error": "On compounds other than oxides and halides in our tests, it missed measured formation enthalpies by 0.06 eV per atom and volumes by 1.6% on average. Its competing phases and elements may have used any of our builds. Put on one zero, their energies agreed within 0.13 meV per atom in nine of ten, but about one magnetic run in fifty ended in another state."}, "notes": ["A learned potential took the relaxation's first steps, and DFT finished it. No distortion of lower symmetry was looked for, except any that an order of spins or orbitals brings, so the crystal may be unstable against one.", "The hull is built from a list of measured and predicted phases of these elements, in the same method. Most of those were relaxed by a learned potential and then loosely by DFT, which in a few left the potential's cell as it was.", "The states at the Fermi level are averaged over about 0.1 eV.", "A label such as Se1 counts that element's sites, in the structure's order.", "Our list of phases has no other structure of this formula, so none was compared."], "structure": {"cell": {"a": 3.941, "b": 5.587, "c": 11.886}, "sites": [["Li", "2a", 0, 0, 0], ["Lu", "4i", 0, 0, 0.3352], ["Se", "2d", 0.5, 0, 0.5], ["Se", "4j", 0.5, 0, 0.1642]], "relaxed_in": "r²SCAN", "before_relaxation": {"source": "a calculated one, made by putting other elements into a structure from the Materials Project or the Crystallography Open Database and relaxing it with the learned potential PET-OMat", "space_group": "Immm", "cell": {"a": 3.95, "b": 5.604, "c": 11.939}, "sites": [["Li", "2a", 0, 0, 0], ["Lu", "4i", 0, 0, 0.3348], ["Se", "2d", 0.5, 0, 0.5], ["Se", "4j", 0.5, 0, 0.1637]]}}, "values": {"formation_energy_eV_per_atom": -1.869, "energy_above_hull_meV_per_atom": 8, "cohesive_energy_eV_per_atom": 4.84, "band_gap_eV": 0.0, "states_at_fermi_level_per_eV_per_atom": 0.26, "unenhanced_sommerfeld_coefficient_mJ_per_K2_per_mol_of_atoms": 0.62, "density_g_per_cm3": 7.53, "volume_Å3_per_atom": 21.81, "magnetic_order": "none", "dimensions_of_bonding": 3, "is_polar": false, "nearest_neighbours_Å": {"Li–Se": 2.77, "Lu–Se": 2.78}, "neighbours": {"Li": "6 Se (4 at 2.77 and 2 at 2.79 Å) [LiSe₆ octahedron]", "Lu": "6 Se (2 at 2.78, 2 at 2.79 and 2 at 2.83 Å) [LuSe₆ octahedron]", "Se1": "4 Lu at 2.78 Å and 2 Li at 2.79 Å", "Se2": "2 Li at 2.77 Å and 4 Lu (2 at 2.79 and 2 at 2.83 Å)"}, "shortest_distances_of_other_pairs_Å": {"Lu–Lu": 3.92, "Li–Lu": 3.94, "Li–Li": 3.94}, "lowest_mixture_of_other_formulas": [{"formula": "Li3Lu5Se8", "space_group": "R-3m", "share_of_atoms": 0.889, "formation_energy_eV_per_atom": -1.886, "structure_is_by_analogy": true}, {"formula": "Lu5Se6", "space_group": "C2/m", "share_of_atoms": 0.087, "formation_energy_eV_per_atom": -1.969, "structure_is_by_analogy": true}, {"formula": "Lu2Se", "space_group": "P4/nmm", "share_of_atoms": 0.024, "formation_energy_eV_per_atom": -1.207, "structure_is_by_analogy": true}], "energy_above_that_mixture_meV_per_atom": 8}, "notes_on_the_results": {"notes": ["Through its 6 Se, Li shares edges with 2 Li and 10 Lu, and corners with 2 Li (Li–Se–Li 180°) and 4 Lu. Through its 6 Se, Lu shares edges with 5 Li and 7 Lu, and corners with 2 Li and 4 Lu (Lu–Se–Lu 180°).", "The formation energy is relative to bcc Li, hcp Lu (ferromagnetic in r²SCAN, unlike the real metal; the moments lower that metal by about 25 meV per Lu atom) and trigonal Se.", "No lower state came from starting with parallel spins."]}, "run_times": {"relaxation_and_ground_state": ["The learned potential PET-MAD, first guess at the structure, which DFT may not use (6 atoms): 11 s on 4 vCPUs (AMD EPYC).", "r²SCAN single point, 5 runs (6 atoms): from 10 s (243 k-points, light settings) to 23 s (648 k-points) on 4 vCPUs (Intel Xeon), summing to 79 s.", "r²SCAN relaxation (6 atoms, 320 k-points, 5 steps): 29 s on 4 vCPUs (Intel Xeon).", "r²SCAN single point with band energies (6 atoms, 320 k-points, bands at 249 k-points): 18 s on 16 vCPUs (Intel Xeon).", "Together these used 13 vCPU-minutes."]}}